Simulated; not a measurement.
{"formula": "LaB2O4F", "space_group": "Pbca", "property": "phonon spectrum", "method": {"name": "harmonic phonons by finite displacements in r²SCAN", "program": "The DFT code for the forces and phonopy 4.13 for the interpolation, with our own scripts for the force constants and sums", "known_error": "In our tests of r²SCAN on insulators without moments, the highest optical frequency at Γ, without any longitudinal shift, was typically 1.3% from the measured one (91 crystals) and the entropy at 298 K 1.2% (62), with nine in ten within about 6 and 4%, but one soft polar mode was 30% too low."}, "notes": ["The force constants are from frozen waves at 8 distinct wavevectors, on a superlattice that is at least 14 Å across.", "The LO–TO splitting is from Born charges and ε∞ found by perturbation theory with r²SCAN.", "The sums over the modes are given whether or not the crystal survives to each temperature, and leave out anharmonicity and thermal expansion.", "An instability between the calculated wavevectors could be missed, as could a weak one to a uniform strain.", "The Debye temperature is that of a Debye spectrum with the same mean frequency, and can lie far from the usual one, which rests on the sound waves.", "The dispersion's lines are in the reciprocal axes of the conventional cell, and run from Γ up to the wave that doubles the primitive cell. A point with * is interpolated, which is least sure for the lowest branches, and can make a real mode imaginary. At ζ = 0 the longitudinal modes have their shift for that direction. Only the lowest and the highest modes are listed, and … stands for the rest.", "Wavevectors q are in the reciprocal axes of the conventional cell.", "The remaining notes are on the crystal's structure and ground state.", "The gap in r²SCAN is typically 20 to 30% too narrow, by our tests."], "structure": {"cell": {"a": 7.324, "b": 8.245, "c": 12.676}, "sites": [["La", "8c", 0.2479, 0.1134, 0.0234], ["B", "8c", 0.1543, 0.66, 0.3274], ["B", "8c", 0.2392, 0.5899, 0.7286], ["O", "8c", 0.0732, 0.6032, 0.4139], ["O", "8c", 0.1907, 0.6729, 0.8202], ["O", "8c", 0.2063, 0.5702, 0.2407], ["O", "8c", 0.2281, 0.6435, 0.6305], ["F", "8c", 0.0689, 0.1342, 0.4505]], "relaxed_in": "r²SCAN", "starting_structure": "a calculated one from the Materials Project"}, "values": {"has_imaginary_modes": false, "highest_frequency_cm-1": 1583, "optical_frequencies_at_gamma_cm-1": [35, 64, 74, 74, 74, 82, 83, 83, 90, 91, 91, 92, 92, 102, 103, 104, 104, 108, 110, 112, 113, 116, 118, 127, 128, 135, 135, 137, 138, 139, 141, 144, 144, 147, 149, 150, 155, 156, 159, 161, 162, 163, 166, 167, 169, 171, 173, 177, 183, 185, 188, 190, 191, 192, 196, 198, 200, 201, 209, 209, 213, 219, 222, 227, 229, 229, 234, 238, 242, 247, 249, 254, 255, 257, 260, 260, 262, 265, 270, 271, 273, 274, 285, 287, 290, 320, 327, 341, 343, 345, 353, 356, 356, 363, 385, 390, 394, 398, 402, 412, 412, 436, 440, 443, 448, 484, 490, 495, 498, 523, 528, 530, 533, 560, 562, 565, 565, 641, 641, 645, 645, 645, 646, 662, 664, 666, 667, 669, 670, 670, 670, 677, 679, 681, 683, 714, 716, 722, 724, 727, 727, 746, 748, 751, 752, 900, 901, 903, 904, 924, 926, 929, 930, 1082, 1082, 1082, 1083, 1193, 1193, 1194, 1194, 1220, 1220, 1225, 1225, 1247, 1248, 1271, 1288, 1320, 1324, 1333, 1343, 1388, 1409, 1409, 1410, 1414, 1422, 1435, 1445, 1448, 1451, 1454, 1456, 1457, 1476, 1476, 1583], "frequencies_at_zone_boundary_cm-1": {"q = (0, 0, 1/2)": [23, 23, 49, 49, 73, 73, 80, 80, 81, 81, 83, 83, 90, 90, 92, 92, 101, 101, 102, 102, 113, 113, 115, 115, 116, 116, 124, 124, 131, 131, 134, 134, 134, 134, 145, 145, 154, 154, 157, 157, 158, 158, 159, 159, 160, 160, 165, 165, 169, 169, 183, 183, 192, 192, 192, 192, 195, 195, 196, 196, 200, 200, 210, 210, 231, 231, 233, 233, 235, 235, 245, 245, 247, 247, 255, 255, 261, 261, 266, 266, 269, 269, 277, 277, 289, 289, 290, 290, 331, 331, 336, 336, 345, 345, 361, 361, 376, 376, 393, 393, 400, 400, 412, 412, 438, 438, 445, 445, 487, 487, 497, 497, 526, 526, 531, 531, 561, 561, 565, 565, 641, 641, 645, 645, 645, 645, 664, 664, 667, 667, 670, 670, 670, 670, 678, 678, 682, 682, 715, 715, 723, 723, 728, 728, 747, 747, 751, 751, 901, 901, 904, 904, 926, 926, 928, 928, 1082, 1082, 1083, 1083, 1193, 1193, 1194, 1194, 1222, 1222, 1225, 1225, 1248, 1248, 1279, 1279, 1322, 1322, 1338, 1338, 1399, 1399, 1409, 1409, 1429, 1429, 1447, 1447, 1451, 1451, 1454, 1454, 1476, 1476, 1583, 1583], "q = (1/2, 0, 0)": [41, 41, 51, 51, 68, 68, 74, 74, 85, 85, 85, 85, 91, 91, 102, 102, 109, 109, 112, 112, 112, 112, 115, 115, 121, 121, 122, 122, 130, 130, 137, 137, 147, 147, 147, 147, 149, 149, 154, 154, 160, 160, 165, 165, 165, 165, 172, 172, 173, 173, 183, 183, 183, 183, 189, 189, 192, 192, 194, 194, 198, 198, 210, 210, 220, 220, 227, 227, 233, 233, 238, 238, 246, 246, 247, 247, 264, 264, 269, 269, 277, 277, 290, 290, 302, 302, 323, 323, 334, 334, 343, 343, 345, 345, 356, 356, 373, 373, 393, 393, 401, 401, 404, 404, 442, 442, 442, 442, 491, 491, 493, 493, 525, 525, 531, 531, 562, 562, 563, 563, 642, 642, 643, 643, 652, 652, 652, 652, 672, 672, 672, 672, 677, 677, 678, 678, 703, 703, 718, 718, 722, 722, 722, 722, 750, 750, 750, 750, 903, 903, 903, 903, 925, 925, 930, 930, 1082, 1082, 1083, 1083, 1193, 1193, 1194, 1194, 1220, 1220, 1224, 1224, 1262, 1262, 1266, 1266, 1326, 1326, 1337, 1337, 1405, 1405, 1409, 1409, 1423, 1423, 1449, 1449, 1452, 1452, 1453, 1453, 1468, 1468, 1491, 1491], "q = (0, 1/2, 0)": [48, 48, 55, 55, 70, 70, 70, 70, 84, 84, 84, 84, 94, 94, 95, 95, 102, 102, 111, 111, 115, 115, 118, 118, 123, 123, 126, 126, 128, 128, 131, 131, 133, 133, 142, 142, 150, 150, 153, 153, 159, 159, 163, 163, 172, 172, 175, 175, 182, 182, 183, 183, 193, 193, 196, 196, 201, 201, 203, 203, 216, 216, 225, 225, 225, 225, 232, 232, 240, 240, 244, 244, 250, 250, 257, 257, 257, 257, 260, 260, 267, 267, 272, 272, 274, 274, 285, 285, 336, 336, 345, 345, 352, 352, 366, 366, 380, 380, 384, 384, 384, 384, 398, 398, 424, 424, 432, 432, 440, 440, 445, 445, 574, 574, 577, 577, 580, 580, 588, 588, 628, 628, 629, 629, 629, 629, 630, 630, 669, 669, 671, 671, 694, 694, 696, 696, 699, 699, 703, 703, 714, 714, 717, 717, 808, 808, 810, 810, 813, 813, 822, 822, 1015, 1015, 1018, 1018, 1018, 1018, 1020, 1020, 1216, 1216, 1218, 1218, 1239, 1239, 1267, 1267, 1286, 1286, 1286, 1286, 1293, 1293, 1329, 1329, 1394, 1394, 1402, 1402, 1407, 1407, 1445, 1445, 1455, 1455, 1472, 1472, 1480, 1480, 1500, 1500], "q = (0, 1/2, 1/2)": [52, 52, 52, 52, 67, 67, 67, 67, 85, 85, 85, 85, 96, 96, 96, 96, 102, 102, 102, 102, 119, 119, 119, 119, 129, 129, 129, 129, 130, 130, 130, 130, 133, 133, 133, 133, 152, 152, 152, 152, 162, 162, 162, 162, 175, 175, 175, 175, 184, 184, 184, 184, 187, 187, 187, 187, 209, 209, 209, 209, 220, 220, 220, 220, 229, 229, 229, 229, 239, 239, 239, 239, 251, 251, 251, 251, 263, 263, 263, 263, 267, 267, 267, 267, 277, 277, 277, 277, 342, 342, 342, 342, 354, 354, 354, 354, 382, 382, 382, 382, 396, 396, 396, 396, 431, 431, 431, 431, 441, 441, 441, 441, 577, 577, 577, 577, 583, 583, 583, 583, 628, 628, 628, 628, 630, 630, 630, 630, 670, 670, 670, 670, 695, 695, 695, 695, 701, 701, 701, 701, 716, 716, 716, 716, 811, 811, 811, 811, 815, 815, 815, 815, 1016, 1016, 1016, 1016, 1019, 1019, 1019, 1019, 1217, 1217, 1217, 1217, 1252, 1252, 1252, 1252, 1286, 1286, 1286, 1286, 1300, 1300, 1300, 1300, 1397, 1397, 1397, 1397, 1439, 1439, 1439, 1439, 1466, 1466, 1466, 1466, 1487, 1487, 1487, 1487], "q = (1/2, 0, 1/2)": [62, 62, 62, 62, 73, 73, 73, 73, 80, 80, 80, 80, 99, 99, 99, 99, 110, 110, 110, 110, 114, 114, 114, 114, 120, 120, 120, 120, 128, 128, 128, 128, 146, 146, 146, 146, 149, 149, 149, 149, 162, 162, 162, 162, 172, 172, 172, 172, 177, 177, 177, 177, 182, 182, 182, 182, 197, 197, 197, 197, 203, 203, 203, 203, 227, 227, 227, 227, 235, 235, 235, 235, 246, 246, 246, 246, 268, 268, 268, 268, 281, 281, 281, 281, 315, 315, 315, 315, 335, 335, 335, 335, 352, 352, 352, 352, 383, 383, 383, 383, 403, 403, 403, 403, 442, 442, 442, 442, 492, 492, 492, 492, 528, 528, 528, 528, 562, 562, 562, 562, 643, 643, 643, 643, 652, 652, 652, 652, 672, 672, 672, 672, 677, 677, 677, 677, 709, 709, 709, 709, 722, 722, 722, 722, 750, 750, 750, 750, 903, 903, 903, 903, 927, 927, 927, 927, 1082, 1082, 1082, 1082, 1194, 1194, 1194, 1194, 1222, 1222, 1222, 1222, 1263, 1263, 1263, 1263, 1331, 1331, 1331, 1331, 1411, 1411, 1411, 1411, 1444, 1444, 1444, 1444, 1452, 1452, 1452, 1452, 1476, 1476, 1476, 1476], "q = (1/2, 1/2, 0)": [67, 67, 67, 67, 82, 82, 82, 82, 89, 89, 89, 89, 97, 97, 97, 97, 104, 104, 104, 104, 115, 115, 115, 115, 127, 127, 127, 127, 131, 131, 131, 131, 137, 137, 137, 137, 145, 145, 145, 145, 162, 162, 162, 162, 170, 170, 170, 170, 177, 177, 177, 177, 194, 194, 194, 194, 204, 204, 204, 204, 219, 219, 219, 219, 232, 232, 232, 232, 244, 244, 244, 244, 249, 249, 249, 249, 253, 253, 253, 253, 279, 279, 279, 279, 312, 312, 312, 312, 338, 338, 338, 338, 360, 360, 360, 360, 380, 380, 380, 380, 387, 387, 387, 387, 428, 428, 428, 428, 442, 442, 442, 442, 575, 575, 575, 575, 582, 582, 582, 582, 628, 628, 628, 628, 630, 630, 630, 630, 685, 685, 685, 685, 686, 686, 686, 686, 708, 708, 708, 708, 711, 711, 711, 711, 809, 809, 809, 809, 817, 817, 817, 817, 1017, 1017, 1017, 1017, 1019, 1019, 1019, 1019, 1225, 1225, 1225, 1225, 1237, 1237, 1237, 1237, 1290, 1290, 1290, 1290, 1296, 1296, 1296, 1296, 1400, 1400, 1400, 1400, 1434, 1434, 1434, 1434, 1464, 1464, 1464, 1464, 1473, 1473, 1473, 1473], "q = (1/2, 1/2, 1/2)": [71, 71, 71, 71, 76, 76, 76, 76, 92, 92, 92, 92, 95, 95, 95, 95, 107, 107, 107, 107, 111, 111, 111, 111, 128, 128, 128, 128, 131, 131, 131, 131, 137, 137, 137, 137, 148, 148, 148, 148, 163, 163, 163, 163, 167, 167, 167, 167, 177, 177, 177, 177, 193, 193, 193, 193, 209, 209, 209, 209, 216, 216, 216, 216, 233, 233, 233, 233, 244, 244, 244, 244, 249, 249, 249, 249, 253, 253, 253, 253, 281, 281, 281, 281, 309, 309, 309, 309, 341, 341, 341, 341, 352, 352, 352, 352, 384, 384, 384, 384, 385, 385, 385, 385, 434, 434, 434, 434, 436, 436, 436, 436, 578, 578, 578, 578, 579, 579, 579, 579, 629, 629, 629, 629, 629, 629, 629, 629, 685, 685, 685, 685, 686, 686, 686, 686, 708, 708, 708, 708, 710, 710, 710, 710, 811, 811, 811, 811, 814, 814, 814, 814, 1017, 1017, 1017, 1017, 1018, 1018, 1018, 1018, 1228, 1228, 1228, 1228, 1232, 1232, 1232, 1232, 1292, 1292, 1292, 1292, 1292, 1292, 1292, 1292, 1409, 1409, 1409, 1409, 1430, 1430, 1430, 1430, 1466, 1466, 1466, 1466, 1470, 1470, 1470, 1470]}, "dispersion_cm-1": {"(ζ, 0, 0)": {"ζ = 0": [0, 0, 0, 35, 64, 74, 74, 74, 82, 83, 83, 90, 91, 91, 92, 92, 102, "…", 1456, 1457, 1476, 1476, 1583], "ζ = 1/4*": [20, 26, 51, 68, 68, 68, 70, 76, 77, 77, 83, 87, 87, 92, 93, "…", 1456, 1460, 1473, 1474, 1550], "ζ = 1/2": [41, 41, 51, 51, 68, 68, 74, 74, 85, 85, 85, 85, 91, 91, 102, 102, 109, 109, 112, 112, 112, 112, 115, 115, 121, 121, 122, 122, 130, 130, "…", 1449, 1449, 1452, 1452, 1453, 1453, 1468, 1468, 1491, 1491]}, "(0, ζ, 0)": {"ζ = 0": [0, 0, 0, 35, 64, 74, 74, 74, 82, 83, 83, 90, 91, 91, 92, 92, 103, "…", 1456, 1457, 1476, 1492, 1583], "ζ = 1/4*": [24, 38, 43, 54, 67, 70, 72, 79, 83, 84, 85, 89, 92, 93, 93, "…", 1464, 1465, 1475, 1489, 1554], "ζ = 1/2": [48, 48, 55, 55, 70, 70, 71, 71, 84, 84, 84, 84, 94, 94, 95, 95, 102, 102, 111, 111, 115, 115, 118, 118, 123, 123, 126, 126, 129, 129, "…", 1445, 1445, 1455, 1455, 1472, 1472, 1480, 1480, 1500, 1500]}, "(0, 0, ζ)": {"ζ = 0": [0, 0, 0, 35, 64, 74, 74, 76, 82, 83, 83, 90, 91, 91, 92, 92, 102, "…", 1457, 1476, 1476, 1582, 1583], "ζ = 1/4*": [12, 25, 31, 43, 66, 74, 75, 76, 79, 82, 87, 88, 89, 91, 92, "…", 1456, 1476, 1476, 1583, 1583], "ζ = 1/2": [23, 23, 49, 49, 73, 73, 80, 80, 81, 81, 83, 83, 90, 90, 92, 92, 101, 101, 102, 102, 113, 113, 115, 115, 116, 116, 124, 124, 131, 131, "…", 1447, 1447, 1451, 1451, 1454, 1454, 1476, 1476, 1583, 1583]}}, "density_of_states": {"bin_width_cm-1": 100, "percent_of_modes": [8, 22, 15, 8, 6, 4, 9, 5, 2, 2, 2, 1, 6, 2, 7, 0]}, "mean_frequency_cm-1": 537, "mean_frequency_by_element_cm-1": {"La": 134, "B": 912, "O": 524, "F": 240}, "debye_temperature_of_the_mean_frequency_K": 1030, "widest_gap_cm-1": 101, "branch_groups": [{"branches": 112, "range_cm-1": [0, 498], "kinetic_energy_percent": {"O": 50, "La": 21, "F": 21}}, {"branches": 32, "range_cm-1": [523, 729], "kinetic_energy_percent": {"O": 53, "B": 47}}, {"branches": 8, "range_cm-1": [746, 904], "kinetic_energy_percent": {"O": 80, "B": 20}}, {"branches": 8, "range_cm-1": [924, 1091], "kinetic_energy_percent": {"O": 83, "B": 17}}, {"branches": 16, "range_cm-1": [1192, 1356], "kinetic_energy_percent": {"B": 62, "O": 38}}, {"branches": 16, "range_cm-1": [1388, 1583], "kinetic_energy_percent": {"B": 72, "O": 28}}], "zero_point_energy_meV_per_atom": 99.9, "vibrational_free_energy_meV_per_atom": {"50 K": 100, "100 K": 98, "200 K": 89, "298 K": 74, "600 K": -3, "1000 K": -155}, "vibrational_entropy_J_per_K_mol_atoms": {"50 K": 1.4, "100 K": 5.0, "200 K": 12.0, "298 K": 17.7, "600 K": 30.6, "1000 K": 41.9}, "isochoric_heat_capacity_J_per_K_mol_atoms": {"50 K": 3.1, "100 K": 7.5, "200 K": 12.7, "298 K": 15.8, "600 K": 20.8, "1000 K": 23.1}, "isochoric_specific_heat_at_298_K_J_per_g_K": 0.519, "mean_on_site_force_constant_N_per_m": {"La": 191, "B": 656, "O": 404, "F": 75}, "rms_displacement_along_one_axis_at_298_K_Å": {"La": 0.076, "B": 0.091, "O": 0.112, "F": 0.116}, "rms_displacement_along_one_axis_at_0_K_Å": {"La": 0.034, "B": 0.055, "O": 0.063, "F": 0.067}, "rms_displacement_by_axis_at_298_K_Å": {"La": {"a": 0.079, "b": 0.073, "c": 0.077}, "B": {"a": 0.116, "b": 0.075, "c": 0.077}, "O": {"a": 0.149, "b": 0.088, "c": 0.086}, "F": {"a": 0.093, "b": 0.121, "c": 0.13}}}, "ground_state": {"method": "r²SCAN", "program": "dft", "energy_above_hull_meV_per_atom": 17, "magnetic_order": "none"}, "notes_on_the_results": {"notes": ["The optical frequencies at Γ are without the shift of the longitudinal modes, which takes none above the highest.", "The zone's boundary is listed only where a wave doubles the cell. The softest mode there has 62% of its kinetic energy on La and 24% on O, and moves the atoms mostly along a."]}, "run_times": {"this_property": ["r²SCAN single point, 218 runs: from 13 s (64 atoms, 16 k-points) to 68 s (128 atoms, 8 k-points) on 16 vCPUs, summing to 2.3 h.", "r²SCAN DFPT permittivity and Born charges with their ground state (64 atoms, 18 k-points, further k-points of its own for the field's response): 36 s on 16 vCPUs (AMD EPYC).", "phonopy, phonon spectrum and thermal properties from given force constants (64 atoms): 15 s on 4 vCPUs (AMD EPYC).", "phonopy, phonon density of states from given force constants (64 atoms): 5 s on 4 vCPUs (AMD EPYC).", "phonopy, phonon dispersion from given force constants (64 atoms): 3 s on 4 vCPUs (AMD EPYC).", "Together these used 37 vCPU-hours."]}}